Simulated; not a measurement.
{"formula": "BaZn2O3", "space_group": "Immm", "property": "orbital make-up of the electronic states", "method": {"name": "r²SCAN, with Löwdin's projections of the states", "program": "our DFT code", "known_error": "In our tests on 61 crystals, our DFT code and VASP agreed within 0.05 eV on a centre and 1 point on a share nine times in ten, but another choice of orbitals often changes a share by 10 to 60% of itself, and typically moves a centre by 0.1 eV, or by 0.3 for an early metal's d and 0.7 for a metal's p."}, "notes": ["Our DFT code projects the states on free atoms' orbitals, made orthogonal by Löwdin's method, and our own script averages over energy, so counts and shares are approximate.", "A shell's centre is the mean energy of the middle 80% of its filled states, over all its element's atoms, and its marks are the means around their 10% and 90% points. Its count includes its share of the bonds, so a formally empty shell has one too.", "What a shell has below the lowest energy that is counted, as in the 2s bands of N, O and F, is left out, so its count can be short.", "In our tests against measurement (in arXiv:1505.05245 and arXiv:2007.11150), r²SCAN put the d states of Zn and Cd 1.6 to 3.2 eV too high.", "Energies are from the valence-band top, and states are counted down to −12 eV, or −17 for Ba 5p and Zn 3d. A shell may have gaps between its marks, so its centre is a mean and needn't be a level. Weight in a distant band can pull a mark far out, and the centre too.", "The shares of the highest filled and the lowest empty state are means over any states that are degenerate with them. Those within 0.3 eV can differ, since a flatter band nearby can outweigh that state.", "The empty d shell of Ba is projected on for the shares, and not for the counts.", "The d shell of Ba is wide enough to take in part of the neighbours' states, so its weight in the filled states can be too high.", "These states are calculated without spin–orbit coupling, which would split Ba 5p.", "The remaining notes are on the crystal's structure and ground state.", "The gap of an oxide of Zn, Cd, In or tetravalent Sn in r²SCAN is often half the real one."], "caution": "Some of these results are doubtful; see the notes after them.", "values": {"filled_shells": {"Ba 5p": {"electrons_per_atom": 5.9, "centre_eV": -11.62, "lower_mark_eV": -12.0, "upper_mark_eV": -10.4}, "Zn 3d": {"electrons_per_atom": 9.9, "centre_eV": -5.14, "lower_mark_eV": -6.0, "upper_mark_eV": -3.1}, "O 2p": {"electrons_per_atom": 5.4, "centre_eV": -2.59, "lower_mark_eV": -5.9, "upper_mark_eV": -0.8}}, "shares_within_0.3_eV_of_the_valence_band_top_percent": {"O 2p": 80, "Zn 3d": 17, "Ba 5d": 1, "the rest": 2}, "shares_within_0.3_eV_of_the_conduction_band_bottom_percent": {"Ba 5d": 14, "O 2p": 13, "the rest": 73}, "shares_of_the_highest_filled_state_percent": {"O 2p": 81, "Zn 3d": 17, "the rest": 1}, "shares_of_the_lowest_empty_state_percent": {"Ba 5d": 12, "O 2p": 9, "the rest": 78}}, "structure": {"cell": {"a": 3.531, "b": 4.31, "c": 10.47}, "sites": [["Ba", "2a", 0, 0, 0], ["Zn", "4i", 0, 0, 0.3111], ["O", "2c", 0.5, 0.5, 0], ["O", "4j", 0.5, 0, 0.2146]], "relaxed_in": "r²SCAN", "starting_structure": "a calculated one from the Alexandria database"}, "ground_state": {"method": "r²SCAN", "program": "our DFT code", "energy_above_hull_meV_per_atom": 23, "magnetic_order": "none"}, "notes_on_the_results": {"notes": ["The highest energy at which Ba 5p holds most of the states is −10.87 eV, and the next band begins 4.25 eV above that.", "The rest of the states lies in shells that aren't named, such as most elements' outer s, or in no orbital, as between the atoms. At the conduction-band bottom it is so large that the named shells are a poor description. Most metals' empty p shells aren't projected on, so their neighbours' counts and shares take in part of that weight."]}, "run_times": {"this_property": ["Our DFT code, r²SCAN single point with density of states, 2 runs (6 atoms, 8×8×8 k-mesh, 17×17×17 k-mesh for the density of states): 9 s each on 16 vCPUs (AMD EPYC).", "Of these, the runs added for the analysis of the shells (methods run: r²SCAN) used 2.4 vCPU-minutes.", "Of these, the runs added for the analysis of the band edges (methods run: r²SCAN) used 2.4 vCPU-minutes.", "A calculation may also rest on runs that weren't added for it."]}}